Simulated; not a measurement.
{"formula": "Zr3Al", "space_group": "Pm-3m", "property": "relaxed structure and ground state", "method": {"name": "r²SCANh", "program": "dft", "in_general": "The crystal is relaxed with density functional theory in a plane-wave PAW code, using r²SCANh, a hybrid of r²SCAN with a tenth of exact exchange, with spin. DFT starts from a learned potential's guess (PET-MAD or PET-OMat) where that lies near the starting structure, and from the starting structure too where the guess goes far. A few collinear magnetic orders are tried wherever a moment survives, and the relaxation keeps the starting symmetry unless such an order lowers it. All this is at 0 K, for perfectly ordered crystals, without zero-point energy, spin–orbit coupling, a Hubbard U or long-range dispersion forces. Here r²SCAN relaxes each crystal first and searches its magnetic orders. r²SCANh then relaxes it again on a coarser k-mesh, and its energy is corrected to the usual mesh by the change that r²SCAN shows between the two. That leaves an error of about 2 meV per atom in an insulator, and up to 20 in a metal. Where both functionals give a crystal no moments and a gap of over 0.15 eV, and r²SCAN shows that the coarser mesh displaces its structure, that is corrected in the same way."}, "notes": ["r²SCANh began from r²SCAN's result, and ran on a coarser k-mesh. Its energy is corrected to the usual mesh by the change that r²SCAN shows between the two, which in a metal leaves it uncertain by 5 to 20 meV per atom."], "structure": {"cell": {"a": 4.372}, "sites": [["Zr", "3c", 0, 0.5, 0.5], ["Al", "1a", 0, 0, 0]], "relaxed_in": "r²SCANh", "starting_structure": "a calculated one from the Materials Project", "before_relaxation": {"space_group": "Pm-3m", "cell": {"a": 4.377}, "sites": [["Zr", "3c", 0, 0.5, 0.5], ["Al", "1a", 0, 0, 0]]}}, "values": {"volume_Å3_per_atom": 20.9, "density_g_per_cm3": 5.97, "formation_energy_eV_per_atom": -0.301, "band_gap_eV": 0.0, "magnetic_order": "none"}, "notes_on_the_results": {"notes": ["Relaxed Zr₃Al: space group Pm-3m, 4 atoms in the primitive cell, 20.90 Å³ per atom, 5.97 g/cm³", "Neighbours: Zr has 8 Zr at 3.09 Å and 4 Al at 3.09 Å [cuboctahedron]. Al has 12 Zr at 3.09 Å [cuboctahedron].", "Formation energy: −0.301 eV per atom, from ω-Zr (space group P6/mmm; r²SCANh puts this form 13 meV per atom lower than hcp Zr) and fcc Al (space group Fm-3m).", "Magnetism: no moments. No lower state with moments came from a search in r²SCAN.", "r²SCAN had relaxed the crystal to 20.96 Å³ per atom.", "Band gap (r²SCANh): none, so it is a metal."]}, "run_times": {"this_calculation": ["r²SCAN single point, 12 runs: from 4 s (4 atoms, 500 k-points, light settings) to 20 s (8 atoms, 216 k-points, spin-polarised, light settings) on 4 vCPUs, summing to 95 s.", "r²SCAN relaxation, 2 runs (4 atoms): 5 s (500 k-points, 5 steps) and 8 s (2,916 k-points, 4 steps) on 4 vCPUs (AMD EPYC).", "r²SCANh relaxation (4 atoms, 256 k-points, 4 steps): 37 s on 16 vCPUs (AMD EPYC).", "Together these used 17 vCPU-minutes."]}}